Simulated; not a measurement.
{"formula": "WPd3Pt12", "space_group": "P4/mmm", "property": "electric field gradients and quadrupole couplings", "method": {"name": "r²SCAN", "program": "our DFT code", "known_error": "These runs use our DFT code's usual PAW data, as the ground state did."}, "notes": ["The gradients are for atoms at rest. Vzz is the tensor's principal value of largest size. A coupling is the size of eQVzz/h, for the isotope's tabulated quadrupole moment Q (Stone, IAEA, INDC(NDS)-0833, 2021). A site's number counts its element's sites in the structure's order.", "Spin–orbit coupling is left out, which can move the gradients at and beside W and Pt. In our tests it moved some heavy elements' by next to nothing, and Bi's in Bi₂Se₃ by over half.", "The gradients are those of the magnetic state, whose order, uneven filling of the orbitals or slight distortion can give a site a gradient or an asymmetry that the structure's symmetry forbids. Where it makes a site's atoms differ, the largest is given. An NQR line leaves out the hyperfine field of that order, which would split it."], "caution": "Some of these results are doubtful; see the notes after them.", "values": {"sites": {"W": {"Vzz_1e21_V_per_m2": -1.28, "asymmetry": 0.0}, "Pd1": {"Vzz_1e21_V_per_m2": null}, "Pd2": {"Vzz_1e21_V_per_m2": -1.33, "asymmetry": 0.0, "isotope": "105Pd", "quadrupole_coupling_size_MHz": 21.2, "highest_NQR_line_MHz": 6.37}, "Pt1": {"Vzz_1e21_V_per_m2": -6.15, "asymmetry": 0.0, "Vzz_axis": "along c"}, "Pt2": {"Vzz_1e21_V_per_m2": 3.88, "asymmetry": 0.0, "Vzz_axis": "along c"}, "Pt3": {"Vzz_1e21_V_per_m2": 1.99, "asymmetry": 0.0, "Vzz_axis": "along c"}, "Pt4": {"Vzz_1e21_V_per_m2": -3.4, "asymmetry": 0.12, "Vzz_axis": "at right angles to c"}, "Pt5": {"Vzz_1e21_V_per_m2": 1.99, "asymmetry": 0.48, "Vzz_axis": "at right angles to c"}}}, "structure": {"cell": {"a": 3.934, "c": 15.698}, "sites": [["W", "1a", 0, 0, 0], ["Pd", "1b", 0, 0, 0.5], ["Pd", "2g", 0, 0, 0.25], ["Pt", "1c", 0.5, 0.5, 0], ["Pt", "1d", 0.5, 0.5, 0.5], ["Pt", "2h", 0.5, 0.5, 0.249], ["Pt", "4i", 0, 0.5, 0.1205], ["Pt", "4i", 0, 0.5, 0.3754]], "relaxed_in": "r²SCAN", "starting_structure": "a calculated one from the Alexandria database"}, "ground_state": {"method": "r²SCAN", "program": "our DFT code", "energy_above_hull_meV_per_atom": 26, "magnetic_order": "ferromagnetic", "kind_of_order_is_decided_in_this_method": false}, "notes_on_the_results": {"notes": ["In 10²¹ V/m², Vzz comes out as +0.5 (asymmetry 0.00) at Pd1. That isn't given as a value, since it changes much with the k-points.", "At Pt5, a coarser mesh of k-points changes the gradient by 7%.", "By Löwdin's projections in our DFT code, Pt1's d orbitals hold 8.89 electrons, and dxy + dx²−y² − (dxz + dyz)/2 − dz² is −0.07, with z along the axis of Vzz; Pt2's d orbitals hold 8.95 electrons, and dxy + dx²−y² − (dxz + dyz)/2 − dz² is +0.09, with z along the axis of Vzz; Pt4's d orbitals hold 8.91 electrons, and dxy + dx²−y² − (dxz + dyz)/2 − dz² is −0.02, with z along the axis of Vzz. These counts move charge from anions to cations, so they compare only between sites with like neighbours, and to about 0.03 electron. A positive imbalance makes Vzz more positive, but uneven p orbitals, which aren't counted, often outweigh it.", "The gradient at Pd2, Pt1, Pt2, Pt3, Pt4 and Pt5 is what is left of large parts that cancel. In our repeats of gradients over 0.3 × 10²¹ V/m² that passed our other checks, our DFT code's and VASP's sizes differed by over a quarter at 3 of 36 sites of Pd.", "At W and Pd2, a coarser mesh of k-points may change the gradient by up to a quarter, or by 0.04 × 10²¹ V/m² where it is small.", "We haven't compared a gradient at W, Pt1, Pt2, Pt3, Pt4 and Pt5 with measurement, so the known error doesn't cover it.", "The remaining notes are on the crystal's structure and ground state.", "The magnetic order is undecided, since the lowest states are too close to rank with confidence. DFT often gives a metal weak moments that the real one lacks, so this one's may not be real.", "The moments vanish in a run with spin–orbit coupling, so the magnetic order that is given may exist only without it."]}, "run_times": {"this_property": ["Our DFT code, r²SCAN single point with electric field gradients (16 atoms, 768 k-points, spin-polarised): 80 s on 16 vCPUs (Intel Xeon).", "Our DFT code, r²SCAN single point with electric field gradients on a coarser k-mesh as a check (16 atoms, 392 k-points, spin-polarised): 5.8 min on 4 vCPUs (Intel Xeon).", "Our DFT code, r²SCAN single point (16 atoms, 1,152 k-points, spin-polarised): 3.2 min on 16 vCPUs (Intel Xeon).", "Together these used 96 vCPU-minutes."]}}